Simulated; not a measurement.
{"formula": "NiIn(BO3)2", "space_group": "P-1", "property": "altermagnetism and spin splitting", "method": {"name": "r²SCAN+U (U = 2.4 eV on Ni)", "program": "dft", "known_error": "Its classing of a given order agreed with a second analysis for all 137 antiferromagnets in our tests, so it is as sure as the calculated order and structure."}, "notes": ["The remaining notes are on the crystal's structure and ground state.", "In our tests on oxides, the gap in r²SCAN with a U missed measured ones by 0.5 eV on average, and was about as often too wide as too narrow.", "r²SCAN+U can choose the wrong magnetic order, or give one to a crystal that really has none.", "With a U, an order of the d orbitals can distort a crystal far more than it really does."], "values": {"is_altermagnet": false, "largest_spin_moment_within_a_sphere_μB": 1.12}, "structure": {"cell": {"a": 4.61, "b": 4.672, "c": 5.579, "alpha": 90.05, "beta": 113.81, "gamma": 118.19}, "sites": [["Ni", "1a", 0, 0, 0], ["In", "1g", 0, 0.5, 0.5], ["B", "2i", 0.4955, 0.7519, 0.2261], ["O", "2i", 0.2046, 0.966, 0.7706], ["O", "2i", 0.2102, 0.7757, 0.2311], ["O", "2i", 0.4862, 0.4578, 0.2432]], "relaxed_in": "r²SCAN+U (U = 2.4 eV on Ni)", "starting_structure": "a calculated one from the Alexandria database"}, "ground_state": {"method": "r²SCAN+U", "program": "dft", "energy_above_hull_meV_per_atom": 58, "magnetic_order": "antiferromagnetic"}, "notes_on_the_results": {"notes": ["In the calculated order, spins are opposed in all of the Ni–Ni pairs at 4.61 Å and in all at 4.67 Å. The real crystal's pattern can be another.", "It isn't an altermagnet, since a translation takes one spin's atoms to the other's, which makes the two spins' bands the same at every k-point. None of the orders that were searched is one.", "The remaining notes are on the crystal's structure and ground state.", "The crystal's relaxation began in space group R-3 with 10 atoms in the primitive cell, and didn't keep that symmetry."]}}